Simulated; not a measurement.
{"formula": "BaSn2F6", "space_group": "C2/c", "property": "Bader charges", "method": {"name": "r²SCAN, with Bader's analysis of the density", "program": "our DFT code", "known_error": "In our tests on over 100 crystals, our DFT code's and VASP's mean charges of an element differed by 0.01 e in the median, and by about 0.3 e at most, in perchlorates, where our DFT code's match a calculation with all the electrons."}, "notes": ["A Bader charge is not an oxidation state: in a salt it's usually smaller, and in an alloy it also counts how the atoms share the space.", "Our own script averages the atoms' charges, and gives any maximum of the density on a bond between two like atoms of a non-metal or metalloid to those atoms.", "The values leave out spin–orbit coupling.", "The remaining notes are on the crystal's structure and ground state.", "The gap of a halide in r²SCAN is typically 25 to 35% too narrow, by our tests."], "structure": {"cell": {"a": 11.934, "b": 8.185, "c": 8.412, "beta": 126.37}, "sites": [["Ba", "4e", 0, 0.1396, 0.25], ["Sn", "8f", 0.1615, 0.4064, 0.7434], ["F", "8f", 0.0866, 0.3648, 0.1184], ["F", "8f", 0.14, 0.0066, 0.6082], ["F", "8f", 0.1941, 0.3821, 0.5268]], "relaxed_in": "r²SCAN", "starting_structure": "a calculated one from the Alexandria database"}, "values": {"mean_charges_e": {"Ba": 1.76, "Sn": 1.55, "F": -0.81}, "mean_basin_volumes_Å3": {"Ba": 24.4, "Sn": 25.6, "F": 14.9}}, "ground_state": {"method": "r²SCAN", "program": "our DFT code", "energy_above_hull_meV_per_atom": 0, "magnetic_order": "none"}, "run_times": {"this_property": ["Our DFT code, r²SCAN single point with Bader charges (18 atoms, 5×5×5 k-mesh): 11 s on 16 vCPUs (AMD EPYC)."]}}